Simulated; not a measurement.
{"formula": "Ca2Au4InGe3", "space_group": "P-4m2", "property": "Bader charges", "method": {"name": "r²SCAN, with Bader's analysis of the density", "program": "our DFT code", "known_error": "In our tests on over 100 crystals, our DFT code's and VASP's mean charges of an element differed by 0.01 e in the median, and by about 0.3 e at most, in perchlorates, where our DFT code's match a calculation with all the electrons."}, "notes": ["Sites are numbered by element in the order of the structure's list, and are given only where an element's atoms differ by 0.05 e or more.", "A Bader charge is not an oxidation state: in a salt it's usually smaller, and in an alloy it also counts how the atoms share the space.", "Our own script averages the atoms' charges, and gives any maximum of the density on a bond between two like atoms of a non-metal or metalloid to those atoms.", "Electrons between the atoms, as in an electride, count as an atom's unless the density has a maximum there.", "The values leave out spin–orbit coupling."], "structure": {"cell": {"a": 4.354, "c": 11.196}, "sites": [["Ca", "2g", 0, 0.5, 0.2318], ["Au", "1a", 0, 0, 0], ["Au", "1b", 0.5, 0.5, 0], ["Au", "2g", 0, 0.5, 0.6489], ["In", "1c", 0.5, 0.5, 0.5], ["Ge", "1d", 0, 0, 0.5], ["Ge", "2g", 0, 0.5, 0.8698]], "relaxed_in": "r²SCAN", "starting_structure": "a calculated one from the Alexandria database"}, "values": {"mean_charges_e": {"Ca": 1.47, "Au": -0.91, "In": 0.54, "Ge": 0.05}, "charges_of_unlike_sites_e": {"Au1": -0.7, "Au2": -0.69, "Au3": -1.12, "Ge1": -0.03, "Ge2": 0.09}, "mean_basin_volumes_Å3": {"Ca": 14.7, "Au": 26.0, "In": 20.4, "Ge": 19.5}}, "ground_state": {"method": "r²SCAN", "program": "our DFT code", "energy_above_hull_meV_per_atom": 53, "magnetic_order": "none"}, "run_times": {"this_property": ["Our DFT code, r²SCAN single point with Bader charges (10 atoms, 384 k-points): 45 s on 4 vCPUs (AMD EPYC)."]}}